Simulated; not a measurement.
{"formula": "Au2Zn3Al", "space_group": "Cmcm", "property": "optical response and colour of a metal", "method": {"name": "r²SCAN", "program": "dft", "known_error": "In our tests on 21 metals, its reflectance near 633 nm missed the measured one by 4 percentage points in the median, but by 19 to 28 in copper, TiN and AuAl₂, and in an earlier test by 38 in VN."}, "notes": ["The spectrum is that of independent particles, without local fields or spin–orbit coupling. The free electrons' damping isn't calculated, but taken as 0.1 eV. The transitions between bands are smeared by 0.1 eV, and their lifetimes, which would smooth peaks and dips, are left out.", "A reflectance is a flat surface's at normal incidence, and the colour is that of its mirror reflection in daylight. They and ε are means over polarisations. The film is free-standing and has that mean ε, and the sunlight is AM1.5G. The sphere is far smaller than the wavelength, and a value for a range is a mean over photon energy. The dip is the lowest clear local minimum from 390 to 750 nm, and its place is only rough.", "r²SCAN puts the filled d bands of Au too high, so any transitions from them begin too low, in a true metal by some tenths of an eV.", "The lowest plasmon is taken as the first energy at which ε₁ rises through zero with an ε₂ under 2, or under 5 if that zero is sharp. The strongest peak of energy loss can lie far higher. Over 8 eV ε₁ often grazes zero, so the plasmon can be many eV wide, and another zero could have counted. Its energy hasn't been tested against measurement."], "values": {"unscreened_plasma_energy_of_free_electrons_eV": 5.4, "least_unscreened_plasma_energy_over_polarisations_eV": 3.99, "polarisation_of_plasmon_and_onset": "along c", "lowest_plasmon_eV": 12.57, "interband_onset_eV": null, "reflectance_percent": {"450 nm": 56, "550 nm": 54, "633 nm": 53, "650 nm": 54}, "permittivity_at_633_nm": {"ε1": -1.3, "ε2": 16}, "dip_in_reflectance": {"wavelength_nm": 600, "reflectance_percent": 51}, "interband_ε2": {"0.5 eV": 59, "0.75 eV": 50, "1 eV": 34, "1.25 eV": 22, "1.5 eV": 18, "2 eV": 16, "3 eV": 18, "5 eV": 3.9}, "plasmonic_quality_−ε1/ε2_at_633_nm": 0.08, "colour_CIELAB": {"L*": 78, "a*": 0, "b*": -3, "C*": 3}, "sunlight_absorbed_by_an_opaque_piece_percent": 37, "daylight_through_a_10_nm_film_percent": 24, "width_of_hyperbolic_range_eV": 0.0, "absorption_of_a_small_sphere_in_water_um2_per_um3": {"400 to 700 nm": 14, "700 to 1350 nm": 5.1}, "mean_interband_ε2_from_800_to_2500_nm": 35}, "structure": {"cell": {"a": 12.991, "b": 7.455, "c": 4.411}, "sites": [["Au", "8g", 0.113, 0.1347, 0.25], ["Zn", "4c", 0, 0.4298, 0.25], ["Zn", "8g", 0.2209, 0.8256, 0.25], ["Al", "4c", 0, 0.7889, 0.25]], "relaxed_in": "r²SCAN", "starting_structure": "a calculated one from the Alexandria database"}, "ground_state": {"method": "r²SCAN", "program": "dft", "energy_above_hull_meV_per_atom": 108, "magnetic_order": "none"}, "notes_on_the_results": {"notes": ["The free electrons' plasma energy is 5.40 eV (4.0 along a, 4.0 along b and 7.4 along c). The plasmon is given for light polarised along c, where the crystal conducts best. With the transitions between bands, the lowest plasmon lies at 12.57 eV, where that polarisation's ε₁ rises through zero and ε₂, with the free electrons' part, is 1.3.", "For light polarised along c, the ε₂ of the transitions between bands is already over 1 at 0.3 eV, the lowest energy that is looked at, so no onset is given. A clear window, in which it stays under 1 just above the plasmon, is looked for only where the plasmon lies under 5 eV.", "At 633 nm, by axis, ε is −1.2 + 14i along a, 3.5 + 18i along b and −6.3 + 16i along c. Depending on the polarisation, it reflects 50% along a, 49% along b and 59% along c, a contrast of 10 points.", "The absorption of a small sphere of it in water has no strong, clear peak between 0.5 and 5 eV, but rises to 135 μm² per μm³ by 5 eV. The sphere's plasmon needs ε₁ near −3.5 and a small ε₂.", "From 1.47 eV to 2.72 eV, ε₁ is negative for one polarisation and positive for another, and that is the widest of several such stretches. But to count as hyperbolic it has to be larger in size than ε₂ in both, and no such range is 0.05 eV wide. Within that stretch it comes nearest at 2.08 eV, where ε is 1.5 + 14i along a, 6.0 + 19i along b and −5.5 + 18i along c."]}, "run_times": {"this_property": ["r²SCAN single point with independent-particle optics (12 atoms, 300 k-points, 142 bands, k·p interpolation between the k-points): 2.0 min on 4 vCPUs (Intel Xeon)."]}}